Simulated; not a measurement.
{"film": "amorphous In–Zn oxide (In:Zn = 5:1)", "defect": "one added H", "method": "Plane-wave PAW DFT in VASP 6.6.1, with the potentials In_d, Ga_d_GW, Zn, O and H, at 450 eV, in a periodic amorphous cell of about 72 metal atoms, made self-consistent at the one k-point (¼, ¼, ¼). Each run begins with a rough one in PBEsol, which in a charged cell gives a BRMIX warning, as it starts from neutral atoms. Every run is a single point at a structure that r²SCAN relaxed in our DFT code, in a cell that a learned potential had quenched. A defect's structure is a minimum from a search about one site. It needn't be the lowest there, nor its charge the stable one. The cell has one defect for about 100 O, and a uniform background cancels any charge. Its O are matched to the perfect film's by the least movement, which also names any vacant site, and a distance from the defect is from the nearest of that site and its H. r²SCAN and LAK are meta-GGAs, and HSE06 is a screened hybrid. A quadrupole coupling, as NMR sees it, is C_Q = eQV_zz/h, where V_zz is the largest principal value in size of the electric field gradient at the nucleus, with the atoms at rest and no spin. η is that tensor's asymmetry, from 0 to 1, and near 1 the sign of C_Q means little. Q is 2.85783 for ²H, −25.58 for ¹⁷O, 772 for ¹¹⁵In, 107 for ⁷¹Ga and 122 for ⁶⁷Zn, in mb (Pyykkö, Mol. Phys. 116, 1328, 2018), the last good to 8%. The cores are frozen, so their polarisation is left out. The atoms described are any H, any hydroxyl's O, the nearest metal to any H on metal and, where electrons are trapped, the nearby metal or pair of metals whose spheres gain most s electrons in r²SCAN. Beside an H, those must also match the metals that hold the electrons in our DFT code. If that leaves no O or no metal, the most changed one is added, which is that within 4 Å whose 1s level the defect moves most, up or down. In, Ga and Zn count as bonded to O within 2.65, 2.35 and 2.5 Å, and to H within 2.45, 2.2 and 2.25, and H to O within 1.3.", "film's_making": "The film is modelled by 7 cubic, periodic and stoichiometric cells of 174 atoms, with no surface and no hydrogen of their own. A learned potential cooled each from a melt, at 30 K/ps from 1,900 to 700 K, at no pressure. Most compositions were cooled more slowly, but those like this one then tend to crystallise. 1 more of this film's cells was dropped for beginning to crystallise. r²SCAN relaxed the cells to zero pressure, though a cube keeps a shear stress of about 1 GPa, and aged them: it put a vacancy (neutral, and +2) or a proton at each O, or a hydride beside each metal atom, relaxed, undid that and relaxed again, and kept any form that was over 0.04 eV lower with no O–O or metal–metal bond. A wider search can still find lower ones. A sputtered or ALD film isn't made so, and its structure may differ.", "known_errors": "Against PySCF's r²SCAN with all electrons in 11 small molecules, the gradients at In, Ga and Zn were on average 10 to 12% too small with the usual potentials, and 2 to 4% with semicore ones, which free the next s and p shells. With either they were about 4% too small at O, and 3% too large at H. In four cells of amorphous InGaZnO₄, semicore potentials raised In's by 10%, Ga's by 9% and Zn's by 4%. No value here is corrected for that. In five defects' cells with the usual potentials, a cutoff of 600 eV or four k-points moved an element's in r²SCAN by under 1% on average. No larger cell was tried, and no second code has repeated a film.", "lab_check": "Against seven measured couplings of Zn, Ga and O in crystalline oxides and hydroxides, r²SCAN's median miss was 20%, which misses our bar of 15%, LAK's 20% and HSE06's 18%. r²SCAN's were 20 to 26% too small at three Ga, 43% at the one Zn, and up to 17% too large at three O. With semicore potentials, which we tried afterwards, its median miss was 18%. We found none at In or H, or in a film.", "series": "Quadrupole couplings: added H atoms in amorphous In–Zn oxide (In:Zn = 5:1)", "cell": {"name": "cell 2, site 81", "atoms_with_no_defect": "In60 Zn12 O102", "side_Å": 13.31, "film's_density_g/cm³": 6.63}, "charge": "−1", "hydrogen_is": "a hydroxyl", "atoms_within_4_Å_of_the_defect_or_described_below,_by_their_numbers_in_this_cell,_xyz_in_Å": "H 174: 0.00 0.00 0.00; O 169: 0.10 -0.93 0.28; O 132: -1.68 0.84 1.25; O 81: 0.96 2.03 0.25; O 141: -1.06 0.38 -1.96; In 24: -0.30 -1.85 -1.57; In 57: 0.17 1.55 2.15; In 10: -1.85 -1.24 1.44; O 93: 2.55 -0.75 -0.37; In 4: 1.92 -1.14 1.55; In 47: -2.27 1.61 -0.57; In 30: 2.37 1.17 -1.07; O 99: 0.60 -0.31 2.91; O 125: -2.28 -1.78 -0.81; O 120: 1.36 1.85 -2.75; Zn 61: -2.75 -0.62 -2.46; O 98: 0.68 -1.75 -3.42; O 97: -1.43 3.25 -1.75; O 159: 0.86 -3.63 -1.36; In 2: -0.66 1.95 -3.42; In 7: -0.56 -3.55 2.43", "about_this_form": ["In r²SCAN this form's highest filled level lies over the conduction edge or within 0.3 eV of it, so in a larger cell the band may take its electrons.", "Its H is bonded as at charge +1, and metals nearby trap the two further electrons. Except in Ga-rich films with no In, such forms nearly always lie over their site's form at +1 in HSE06, even with the Fermi level at the conduction edge."], "nuclei": [{"nucleus": "²H of atom 174", "is": "a hydroxyl's H", "neighbours_(and_how_many_O_each_metal_has)": "nearest O at 0.974 and 2.25 Å; its O has In at 2.10 Å (5 O), In at 2.23 Å (5 O), In at 2.30 Å (5 O)", "C_Q_MHz": {"r²SCAN": 0.269, "LAK": 0.269, "HSE06": 0.272}, "η": {"r²SCAN": 0.03, "LAK": 0.04, "HSE06": 0.04}}, {"nucleus": "¹⁷O of atom 169", "is": "a hydroxyl's O", "neighbours_(and_how_many_O_each_metal_has)": "In at 2.10 Å (5 O), In at 2.23 Å (5 O), In at 2.30 Å (5 O); H at 0.974 Å", "from_the_defect_Å": 0.97, "in_the_perfect_film": "In at 2.09 Å (5 O), In at 2.13 Å (5 O), In at 2.20 Å (6 O), In at 2.28 Å (5 O)", "moved_from_there_Å": 1.33, "in_the_perfect_film_in_r²SCAN": {"C_Q_MHz": -2.99, "η": 0.94}, "C_Q_MHz": {"r²SCAN": -6.16, "LAK": -6.59, "HSE06": -6.1}, "η": {"r²SCAN": 0.56, "LAK": 0.51, "HSE06": 0.62}}, {"nucleus": "¹¹⁵In of atom 10", "is": "a metal with a share of the trapped electrons", "neighbours": "O at 2.09, 2.24, 2.30, 2.35 and 2.61 Å; nearest metal In at 2.83 Å", "from_the_defect_Å": 2.66, "in_the_perfect_film": "O at 2.03, 2.09, 2.15, 2.27 and 2.29 Å; nearest metal In at 3.11 Å", "moved_from_there_Å": 0.46, "s_electrons_gained_in_r²SCAN": 0.11, "in_the_perfect_film_in_r²SCAN": {"C_Q_MHz": 289, "η": 0.26}, "C_Q_MHz": {"r²SCAN": -314, "LAK": -326, "HSE06": -337}, "η": {"r²SCAN": 0.62, "LAK": 0.6, "HSE06": 0.61}}, {"nucleus": "¹¹⁵In of atom 7", "is": "a metal with a share of the trapped electrons", "neighbours": "O at 2.10, 2.13, 2.17 and 2.28 Å; nearest metal In at 2.83 Å", "from_the_defect_Å": 4.34, "in_the_perfect_film": "O at 2.05, 2.11, 2.11, 2.13 and 2.19 Å; nearest metal In at 3.11 Å", "moved_from_there_Å": 0.31, "s_electrons_gained_in_r²SCAN": 0.1, "in_the_perfect_film_in_r²SCAN": {"C_Q_MHz": -193, "η": 0.6}, "C_Q_MHz": {"r²SCAN": 268, "LAK": 277, "HSE06": 287}, "η": {"r²SCAN": 0.57, "LAK": 0.62, "HSE06": 0.59}}], "other_atoms_within_4_Å": {"columns": "the atom (and its neighbours), its distance from the defect in Å, C_Q in MHz in the perfect film in r²SCAN, the same here in r²SCAN, LAK and HSE06, and η here in r²SCAN", "rows": ["O 132 (In3) 2.25 5.23 5.51 5.22 5.71 0.24", "O 81 (In3) 2.26 -1.87 -2.74 -2.52 2.92 0.98", "O 141 (In3Zn) 2.26 2.23 1.94 -1.85 2.12 0.99", "In 24 (5 O, was 6 O) 2.44 226 -273 -269 -288 0.71", "In 57 (5 O) 2.66 -58 -79 -79 -85 0.90", "O 93 (In3, was In4) 2.68 -1.05 4.11 3.76 4.38 0.11", "In 4 (5 O) 2.72 88 167 166 173 0.80", "In 47 (5 O) 2.84 179 201 199 211 0.62", "In 30 (5 O) 2.85 144 166 164 176 0.40", "O 99 (In3) 2.99 4.94 5.13 4.80 5.46 0.29", "O 125 (In3Zn, was In2Zn) 3.00 -3.68 -3.01 -2.84 -3.27 0.73", "O 120 (In3Zn) 3.58 -2.41 -2.67 -2.44 -2.87 0.79", "Zn 61 (4 O) 3.74 -23.6 -25.1 -25.3 -26.2 0.56", "O 98 (In3Zn) 3.90 1.83 2.66 2.51 2.82 0.58", "O 97 (In4) 3.95 1.46 -1.60 -1.51 -1.67 0.78", "O 159 (In3) 3.97 5.25 5.45 5.00 5.69 0.65", "In 2 (6 O) 4.00 -211 -196 -195 -205 0.78"]}, "run_times": ["r²SCAN ground state, with core levels and field gradients, in VASP, 2 runs (174 to 175 atoms): 627 to 706 s each on 16 vCPUs (AMD EPYC).", "LAK ground state, with core levels and field gradients, in VASP (175 atoms): 834 s on 16 vCPUs (AMD EPYC).", "HSE06 ground state, with core levels and field gradients, in VASP (175 atoms): 2,661 s on 16 vCPUs (Intel Xeon)."]}